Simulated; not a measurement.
{"formula": "VMoSi", "space_group": "P-62m", "property": "electric field gradients and quadrupole couplings", "method": {"name": "r²SCAN", "program": "dft", "known_error": "In our tests on 74 crystals, 83 quadrupole couplings of various elements lay typically 10% from the measured ones, and within 25% four times in five, though small ones can be far off."}, "notes": ["The gradients are for atoms at rest. Vzz is the tensor's principal value of largest size. A coupling is the size of eQVzz/h, for the isotope's tabulated quadrupole moment Q (Stone, IAEA, INDC(NDS)-0833, 2021). A site's number counts its element's sites in the structure's order."], "caution": "Some of these results are doubtful; see the notes after them.", "values": {"sites": {"V": {"Vzz_1e21_V_per_m2": -2.41, "asymmetry": 0.53, "Vzz_axis": "at right angles to c", "isotope": "51V", "quadrupole_coupling_size_MHz": 3.03, "highest_NQR_line_MHz": 0.631}, "Mo": {"Vzz_1e21_V_per_m2": 6.47, "asymmetry": 0.12, "isotope": "95Mo", "quadrupole_coupling_size_MHz": 3.44, "highest_NQR_line_MHz": 1.03}, "Si1": {"Vzz_1e21_V_per_m2": -1.02, "asymmetry": 0.0}, "Si2": {"Vzz_1e21_V_per_m2": 2.81, "asymmetry": 0.0}}}, "structure": {"cell": {"a": 6.635, "c": 3.228}, "sites": [["V", "3f", 0.2577, 0, 0], ["Mo", "3g", 0.6009, 0, 0.5], ["Si", "1b", 0, 0, 0.5], ["Si", "2c", "1/3", "2/3", 0]], "relaxed_in": "r²SCAN", "starting_structure": "a calculated one from the Alexandria database"}, "ground_state": {"method": "r²SCAN", "program": "dft", "energy_above_hull_meV_per_atom": 97, "magnetic_order": "none"}, "notes_on_the_results": {"notes": ["By Löwdin's projections, V's d orbitals hold 4.04 electrons, and dxy + dx²−y² − (dxz + dyz)/2 − dz² is −0.19, with z along the axis of Vzz. These counts move charge from anions to cations, so they compare only between sites with like neighbours, and to about 0.03 electron. A positive imbalance makes Vzz more positive, but uneven p orbitals, which aren't counted, often outweigh it.", "At Mo, Si1 and Si2, a coarser mesh of k-points may change the gradient by up to a quarter, or by 0.04 × 10²¹ V/m² where it is small."]}, "run_times": {"this_property": ["r²SCAN single point with electric field gradients (9 atoms, 3,675 k-points): 29 s on 16 vCPUs (Intel Xeon).", "r²SCAN single point with electric field gradients (9 atoms, 2,000 k-points): 47 s on 4 vCPUs (Intel Xeon).", "r²SCAN single point (9 atoms, 960 k-points): 24 s on 4 vCPUs (AMD EPYC).", "Together these used 12 vCPU-minutes."]}}